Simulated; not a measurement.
{"formula": "LaMg4Pd", "space_group": "Pmma", "property": "surface energy and work function", "of": {"face": "(0 0 1)", "termination": "La, with 2 Mg at 0.80 Å beneath it as cut"}, "method": {"name": "r²SCAN on a slab", "program": "dft", "known_error": "In our r²SCAN tests, work functions were 0.2 eV too low on average and up to 0.7 (37 faces of 16 crystals), and five elements' mean surface energies within 21% of measurement; compounds' are untested."}, "notes": ["The surface stress is rough: in our test on one face of a metal, it went from 0.8 to 1.9 N/m with the mesh and the thickness.", "The cut breaks 21.2 La–Mg (3.54 Å), 5.3 La–Pd (2.98 Å) and 5.3 Mg–Mg (3.26 Å) bonds per nm², for the two new faces together.", "The slab is bare and stoichiometric. A learned potential (PET-OMat) chose its cut and starting positions, from which r²SCAN relaxed it. A reconstruction may have been missed, and no other thickness was tried."], "structure": {"cell": {"a": 8.763, "b": 4.301, "c": 7.567}, "sites": [["La", "2e", 0.25, 0, 0.4032], ["Mg", "2a", 0, 0, 0], ["Mg", "2f", 0.25, 0.5, 0.0416], ["Mg", "4j", 0.0613, 0.5, 0.7033], ["Pd", "2e", 0.25, 0, 0.797]], "relaxed_in": "r²SCAN", "starting_structure": "a calculated one from the Alexandria database", "slab": {"atoms": 24, "thickness_A": 15.1, "surface_cell": {"a": 4.3, "b": 8.76, "gamma": 90.0}}}, "values": {"surface_energy_J_per_m2": 0.96, "work_function_eV": 2.78, "tensile_surface_stress_averaged_over_directions_N_per_m": 1.2, "outer_atoms_move_out_from_slab_middle_A": {"La": -0.11}}, "ground_state": {"method": "r²SCAN", "program": "dft", "energy_above_hull_meV_per_atom": 14, "magnetic_order": "none"}, "run_times": {"this_property": ["The learned potential PET-OMat, first guess at the structure, which DFT may not use (12 atoms): 7 s on 4 vCPUs (Intel Xeon).", "The learned potential PET-OMat, screening and relaxations of candidate slabs, 3 runs (at most 112 atoms): from 39 s (1 face) to 3.8 min (13 faces) on 16 vCPUs, summing to 6.2 min.", "r²SCAN relaxation in a fixed cell, 5 runs (cell with vacuum): from 17 s (24 atoms, 45 k-points, 4 steps) to 75 s (48 atoms, 18 k-points, 5 steps) on 16 vCPUs (AMD EPYC), summing to 3.8 min.", "r²SCAN single point, 8 runs: from 18 s (12 atoms, 780 k-points) to 58 s (48 atoms, 39 k-points, cell with vacuum) on 16 vCPUs (AMD EPYC), summing to 4.2 min.", "r²SCAN single point, 3 runs: from 12 s (12 atoms, 832 k-points) to 74 s (24 atoms, 104 k-points, cell with vacuum) on 16 vCPUs, summing to 1.8 min.", "r²SCAN relaxation in a fixed cell (24 atoms, 45 k-points, cell with vacuum, 4 steps): 54 s on 16 vCPUs (Intel Xeon).", "Together these used 4.5 vCPU-hours.", "These runs were for 6 cuts of its faces together."]}}